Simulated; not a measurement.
{"series": "The ions of RhCp(CO)ₙ, in the gas", "what_changes": "the number of CO ligands, n", "about": "These values are gathered from the members' own records, and the series may have further members that aren't given here. A pair of members is compared in the methods that have both. The methods disagree on it if two put it in opposite orders, each by more than any stated margin, and it's otherwise too close to tell if one is within that margin. Signs are counted likewise. A percentage is null where the mean size is within the margin. Agreement between methods doesn't show that they're right.", "quantities": [{"quantity": "the vertical ionisation energy, in eV", "methods_and_checks": ["Single points in PySCF, in a triple-zeta basis with diffuse functions (quadruple zeta for CCSD(T)), on ωB97X-D3(BJ) structures, with a shared spin–orbit shift and, unless the value is vertical, zero-point energy. A member may never have been made. The check that follows covers only the members that are marked as within it. On 24 measured vertical ionisation energies of transition metals' compounds (d⁰ and d¹⁰ halides and oxides, metallocenes and two carbonyls), ωB97M-V is off by a mean of 0.22 eV (2.3%), which passes the limit of 5% that was set beforehand, as do its trends."], "members": [{"member": "RhCp", "note": "In the reference determinant of B2GP-PLYP-D3(BJ), RhCp⁺ at the neutral's structure is a mixture of spins (⟨S²⟩ is 1.07, against 0.75 for a pure doublet), which makes B2GP-PLYP-D3(BJ) less sure.", "ωB97M-V": 6.71, "PBE0-D3(BJ)": 6.72, "r²SCAN-D4": 6.65, "B2GP-PLYP-D3(BJ)": 6.77, "CCSD(T)": 6.61}, {"member": "RhCp(CO)", "note": "The methods disagree on the spin of RhCp(CO): the triplet is lower in r²SCAN-D4, by up to 0.03 eV. The relaxed RhCp(CO) is taken as the singlet in every method.", "ωB97M-V": 6.98, "PBE0-D3(BJ)": 6.93, "r²SCAN-D4": 6.89, "B2GP-PLYP-D3(BJ)": 7.02, "CCSD(T)": 7.03}, {"member": "RhCp(CO)2", "ωB97M-V": 7.62, "PBE0-D3(BJ)": 7.61, "r²SCAN-D4": 7.61, "B2GP-PLYP-D3(BJ)": 7.67}], "agreement": {"margin": 0.05, "all methods": {"on_each_member's_sign": {"agree": 3, "disagree": 0}, "on_each_pair's_order": {"agree": 3, "disagree": 0}}, "PBE0-D3(BJ) against ωB97M-V": {"on_each_member's_sign": {"agree": 3, "disagree": 0}, "on_each_pair's_order": {"agree": 3, "disagree": 0}, "mean_difference": -0.0167, "mean_absolute_difference_as_percent_of_the_mean_size": 0.3, "mean_absolute_difference_in_changes_between_members_as_percent_of_their_mean_size": 6.6}, "r²SCAN-D4 against ωB97M-V": {"on_each_member's_sign": {"agree": 3, "disagree": 0}, "on_each_pair's_order": {"agree": 3, "disagree": 0}, "mean_difference": -0.0533, "mean_absolute_difference_as_percent_of_the_mean_size": 0.8, "mean_absolute_difference_in_changes_between_members_as_percent_of_their_mean_size": 8.8}, "B2GP-PLYP-D3(BJ) against ωB97M-V": {"on_each_member's_sign": {"agree": 3, "disagree": 0}, "on_each_pair's_order": {"agree": 3, "disagree": 0}, "mean_difference": 0.05, "mean_absolute_difference_as_percent_of_the_mean_size": 0.7, "mean_absolute_difference_in_changes_between_members_as_percent_of_their_mean_size": 2.2}, "CCSD(T) against ωB97M-V": {"on_each_member's_sign": {"agree": 2, "disagree": 0}, "on_each_pair's_order": {"agree": 1, "disagree": 0}, "mean_difference": -0.025, "mean_absolute_difference_as_percent_of_the_mean_size": 1.1, "mean_absolute_difference_in_changes_between_members_as_percent_of_their_mean_size": 55.6}}}, {"quantity": "the adiabatic ionisation energy, in eV", "methods_and_checks": ["Single points in PySCF, in a triple-zeta basis with diffuse functions (quadruple zeta for CCSD(T)), on ωB97X-D3(BJ) structures, with a shared spin–orbit shift and, unless the value is vertical, zero-point energy. A member may never have been made. Each ion has the lowest form that any start reached. Other isomers weren't searched for, and may lie lower. The check that follows covers only the members that are marked as within it. On 23 measured adiabatic ionisation energies of transition metals' compounds (small oxides, carbonyls, Cp compounds and three monofluorides), ωB97M-V is off by a mean of 0.22 eV (2.9%), which passes the limit of 5% that was set beforehand, as do its trends."], "members": [{"member": "RhCp", "ωB97M-V": 6.57, "PBE0-D3(BJ)": 6.54, "r²SCAN-D4": 6.48, "B2GP-PLYP-D3(BJ)": 6.43, "CCSD(T)": 6.45}, {"member": "RhCp(CO)", "note": "The methods disagree on the spin of RhCp(CO): the triplet is lower in r²SCAN-D4, by up to 0.03 eV. The relaxed RhCp(CO) is taken as the singlet in every method.", "ωB97M-V": 6.74, "PBE0-D3(BJ)": 6.76, "r²SCAN-D4": 6.81, "B2GP-PLYP-D3(BJ)": 6.89, "CCSD(T)": 6.84}, {"member": "RhCp(CO)2", "ωB97M-V": 7.28, "PBE0-D3(BJ)": 7.38, "r²SCAN-D4": 7.46, "B2GP-PLYP-D3(BJ)": 7.54}], "agreement": {"margin": 0.05, "all methods": {"on_each_member's_sign": {"agree": 3, "disagree": 0}, "on_each_pair's_order": {"agree": 3, "disagree": 0}}, "PBE0-D3(BJ) against ωB97M-V": {"on_each_member's_sign": {"agree": 3, "disagree": 0}, "on_each_pair's_order": {"agree": 3, "disagree": 0}, "mean_difference": 0.03, "mean_absolute_difference_as_percent_of_the_mean_size": 0.7, "mean_absolute_difference_in_changes_between_members_as_percent_of_their_mean_size": 18.3}, "r²SCAN-D4 against ωB97M-V": {"on_each_member's_sign": {"agree": 3, "disagree": 0}, "on_each_pair's_order": {"agree": 3, "disagree": 0}, "mean_difference": 0.0533, "mean_absolute_difference_as_percent_of_the_mean_size": 1.7, "mean_absolute_difference_in_changes_between_members_as_percent_of_their_mean_size": 38.0}, "B2GP-PLYP-D3(BJ) against ωB97M-V": {"on_each_member's_sign": {"agree": 3, "disagree": 0}, "on_each_pair's_order": {"agree": 3, "disagree": 0}, "mean_difference": 0.09, "mean_absolute_difference_as_percent_of_the_mean_size": 2.7, "mean_absolute_difference_in_changes_between_members_as_percent_of_their_mean_size": 56.3}, "CCSD(T) against ωB97M-V": {"on_each_member's_sign": {"agree": 2, "disagree": 0}, "on_each_pair's_order": {"agree": 1, "disagree": 0}, "mean_difference": -0.01, "mean_absolute_difference_as_percent_of_the_mean_size": 1.7, "mean_absolute_difference_in_changes_between_members_as_percent_of_their_mean_size": 129.4}}}, {"quantity": "the adiabatic electron affinity, in eV", "methods_and_checks": ["Single points in PySCF, in a triple-zeta basis with diffuse functions (quadruple zeta for CCSD(T)), on ωB97X-D3(BJ) structures, with a shared spin–orbit shift and, unless the value is vertical, zero-point energy. A member may never have been made. Each ion has the lowest form that any start reached. Other isomers weren't searched for, and may lie lower. The check that follows covers only the members that are marked as within it. On 36 measured adiabatic electron affinities of transition metals' compounds (mostly oxides and carbonyls, with only two halides), ωB97M-V is off by a mean of 0.20 eV (9.8%), which passes the limit of 12% that was set beforehand, as do its trends."], "members": [{"member": "RhCp", "ωB97M-V": 0.5, "PBE0-D3(BJ)": 0.63, "r²SCAN-D4": 0.78, "B2GP-PLYP-D3(BJ)": 0.62, "CCSD(T)": 0.76}, {"member": "RhCp(CO)", "note": "The methods disagree on the spin of RhCp(CO): the triplet is lower in r²SCAN-D4, by up to 0.03 eV. The relaxed RhCp(CO) is taken as the singlet in every method.", "ωB97M-V": 1.44, "PBE0-D3(BJ)": 1.51, "r²SCAN-D4": 1.65, "B2GP-PLYP-D3(BJ)": 1.64, "CCSD(T)": 1.56}, {"member": "RhCp(CO)2", "ωB97M-V": 0.45, "PBE0-D3(BJ)": 0.56, "r²SCAN-D4": 0.77, "B2GP-PLYP-D3(BJ)": 0.64}], "agreement": {"margin": 0.05, "all methods": {"on_each_member's_sign": {"agree": 3, "disagree": 0}, "on_each_pair's_order": {"agree": 2, "disagree": 0, "too_close_to_tell": 1}}, "PBE0-D3(BJ) against ωB97M-V": {"on_each_member's_sign": {"agree": 3, "disagree": 0}, "on_each_pair's_order": {"agree": 2, "disagree": 0, "too_close_to_tell": 1}, "mean_difference": 0.103, "mean_absolute_difference_as_percent_of_the_mean_size": 13.0, "mean_absolute_difference_in_changes_between_members_as_percent_of_their_mean_size": 6.1}, "r²SCAN-D4 against ωB97M-V": {"on_each_member's_sign": {"agree": 3, "disagree": 0}, "on_each_pair's_order": {"agree": 2, "disagree": 0, "too_close_to_tell": 1}, "mean_difference": 0.27, "mean_absolute_difference_as_percent_of_the_mean_size": 33.9, "mean_absolute_difference_in_changes_between_members_as_percent_of_their_mean_size": 11.1}, "B2GP-PLYP-D3(BJ) against ωB97M-V": {"on_each_member's_sign": {"agree": 3, "disagree": 0}, "on_each_pair's_order": {"agree": 2, "disagree": 0, "too_close_to_tell": 1}, "mean_difference": 0.17, "mean_absolute_difference_as_percent_of_the_mean_size": 21.3, "mean_absolute_difference_in_changes_between_members_as_percent_of_their_mean_size": 8.1}, "CCSD(T) against ωB97M-V": {"on_each_member's_sign": {"agree": 2, "disagree": 0}, "on_each_pair's_order": {"agree": 1, "disagree": 0}, "mean_difference": 0.19, "mean_absolute_difference_as_percent_of_the_mean_size": 19.6, "mean_absolute_difference_in_changes_between_members_as_percent_of_their_mean_size": 14.9}}}, {"quantity": "the peak of the total cross section for ionisation by electrons, in Å²", "methods_and_checks": ["The binary-encounter-Bethe (BEB) model, on PySCF's Hartree–Fock orbitals with its threshold moved to DFT's ionisation energy, or on G₀W₀'s levels from ωB97X-D3(BJ). Both have core potentials beyond Ne. On 1 measured peak cross section of a transition metal's compound, BEB on Hartree–Fock's levels is off by 0.30 Å² (2.0%), but that is too few to judge."], "members": [{"member": "RhCp", "BEB on Hartree–Fock's levels": 17.5, "BEB on G₀W₀'s levels": 20.8}, {"member": "RhCp(CO)", "note": "The methods disagree on the spin of RhCp(CO): the triplet is lower in r²SCAN-D4, by up to 0.03 eV. The relaxed RhCp(CO) is taken as the singlet in every method.", "BEB on Hartree–Fock's levels": 18.9, "BEB on G₀W₀'s levels": 22.5}, {"member": "RhCp(CO)2", "BEB on Hartree–Fock's levels": 20.3, "BEB on G₀W₀'s levels": 24.1}], "agreement": {"BEB on G₀W₀'s levels against BEB on Hartree–Fock's levels": {"on_each_member's_sign": {"agree": 3, "disagree": 0}, "on_each_pair's_order": {"agree": 3, "disagree": 0}, "mean_difference": 3.57, "mean_absolute_difference_as_percent_of_the_mean_size": 18.9, "mean_absolute_difference_in_changes_between_members_as_percent_of_their_mean_size": 17.9}}}, {"quantity": "the mean static electronic polarisability, in Å³", "methods_and_checks": ["ωB97M-V without its VV10 term, in PySCF, with all electrons in x2c-TZVPPall and diffuse functions. The polarisability is the electronic part alone, from the dipole in small static fields. The check that follows covers only the members that are marked as within it. On 16 measured polarisabilities (of hydrides, halides, three metallocenes and OsO4), ωB97M-V is off by a mean of 0.31 Å³ (3.6%), which passes the limit of 6% that was set beforehand, as do its trends."], "members": [{"member": "RhCp", "ωB97M-V": 12.7}, {"member": "RhCp(CO)", "note": "The methods disagree on the spin of RhCp(CO): the triplet is lower in r²SCAN-D4, by up to 0.03 eV. The relaxed RhCp(CO) is taken as the singlet in every method.", "ωB97M-V": 15.4}, {"member": "RhCp(CO)2", "ωB97M-V": 17.3}]}]}